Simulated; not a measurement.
{"formula": "Eu2MgSi2O7", "space_group": "P-42_1m", "property": "effective masses", "method": {"name": "r²SCAN without spin–orbit coupling or phonons, as the bare bands' conductivity masses, averaged over each edge's carriers at 300 K", "program": "The DFT code and BoltzTraP2 26.3.1", "known_error": "We have no test on magnets or on bands as narrow as its holes', whose masses depend strongly on the functional, and whose real carriers often hop as small polarons."}, "notes": ["A carrier's mass is the harmonic mean over directions.", "The distance to the next band is the least at one k-point, among the states within 0.1 eV of the edge.", "A density-of-states mass is that of one band with both spins which would hold as many carriers.", "Spin–orbit coupling on its heavy atoms can change the masses markedly.", "The moments are held in their order, which a real crystal may have lost at 300 K. Another order, even of nearly the same energy, can halve or double a heavy mass.", "Values are capped at 50 mₑ. A heavier mass is only rough, and the interpolation's noise can make it far too light.", "r²SCAN puts europium's filled 4f states too high, so the holes here may be theirs where a real crystal's aren't.", "The remaining notes are on the crystal's structure and ground state.", "r²SCAN can make the volume of a compound of divalent Eu 5% too small.", "r²SCAN puts europium's filled 4f states too high, so the real gap may be much wider than r²SCAN's.", "r²SCAN can choose the wrong magnetic order, or give one to a crystal that really has none."], "caution": "Some of these results are doubtful; see the notes after them.", "values": {"electron_mass_mₑ": 0.52, "electron_masses_by_direction_mₑ": {"in the ab plane": 0.49, "along c": 0.56}, "electron_density_of_states_mass_mₑ": 0.33, "effective_density_of_conduction_states_at_300_K_per_cm3": 4.7e+18, "conduction_bottom_at": "Γ", "distance_to_the_next_conduction_band_of_its_spin_eV": 1.45, "distance_to_the_conduction_bottom_of_the_other_spin_eV": 0.29, "hole_mass_mₑ": "over 50", "hole_masses_by_direction_mₑ": {"in the ab plane": "over 50", "along c": "over 50"}, "hole_density_of_states_mass_mₑ": "over 50", "valence_top_at": "Z", "distance_to_the_next_valence_band_of_its_spin_eV": 0.0, "distance_to_the_valence_top_of_the_other_spin_eV": "over 3"}, "structure": {"cell": {"a": 7.999, "c": 5.15}, "sites": [["Eu", "4e", 0.1644, 0.6644, 0.4912], ["Mg", "2a", 0, 0, 0], ["Si", "4e", 0.3608, 0.8608, 0.0557], ["O", "2c", 0, 0.5, 0.8395], ["O", "4e", 0.359, 0.859, 0.744], ["O", "8f", 0.0795, 0.1896, 0.801]], "relaxed_in": "r²SCAN", "starting_structure": "a measured one from the Crystallography Open Database"}, "ground_state": {"method": "r²SCAN", "program": "dft", "energy_above_hull_meV_per_atom": 0, "magnetic_order": "ferromagnetic", "kind_of_order_is_decided_in_this_method": false}, "notes_on_the_results": {"notes": ["The valence band comes within 0.02 eV of its top at Γ too.", "Holes, whose edge lies at Z: 510 mₑ in the ab plane and 1100 along c, with a harmonic mean of 620. Their band comes within 0.02 eV of that edge at Γ, where the gap counts as direct. Their density-of-states mass, that of one band with both spins which would hold as many carriers as all their valleys do, is 67 mₑ. Three bands of one spin meet at the edge. The other spin's edge lies about 4.96 eV lower.", "The gap of these bands, 0.16 eV, is well under HSE06's, 2.24, so their edges may be other states than the real ones, or have other shapes.", "The remaining notes are on the crystal's structure and ground state.", "The magnetic order is undecided, since the lowest states are too close to rank with confidence.", "The gap depends on the order: in r²SCAN and on the same k-points, another state, with opposed spins and no net moment, has a gap that is 0.12 eV wider."]}, "run_times": {"this_property": ["r²SCAN single point with band energies, 5 runs (24 atoms, 128 k-points, spin-polarised): from 34 s (bands at 27 k-points) to 2.2 min (bands at 320 k-points) on 16 vCPUs, summing to 6.5 min.", "BoltzTraP2, band interpolation and Boltzmann transport (24 atoms, 30 bands, 104 irreducible k-points): 7 s on 4 vCPUs (AMD EPYC).", "Together these used 1.7 vCPU-hours."]}}